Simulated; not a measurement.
{"formula": "Rb2YNp3O12", "space_group": "C2/m", "property": "relaxed structure and formation energy", "method": {"name": "r²SCAN", "program": "dft", "known_error": "On compounds of Pa to Cm in our tests, with or without rVV10, it missed over 50 measured formation enthalpies by 0.07 to 0.08 eV per atom and 147 volumes by 2.2% on average."}, "notes": ["A learned potential took the relaxation's first steps, and DFT finished it. No distortion of lower symmetry was looked for, except any that an order of spins or orbitals brings, so the crystal may be unstable against one.", "The values with spin–orbit coupling rest on a further run, with no atom moved and the spins started along c. All the others leave it out. With Pa to Cm we haven't tested the coupling's effect on the formation energy against measurement, and it can differ much between functionals and between programs.", "The hull is built from a list of measured and predicted phases of these elements, in the same method. Most of those were relaxed by a learned potential and then loosely by DFT, which in a few left the potential's cell as it was.", "In our tests the cohesive energies of 22 transition metals missed by 0.4 eV per atom on average, and a compound carries its elements' errors in proportion.", "In our tests the cohesive energies of Th to Cm missed by up to 1 eV per atom.", "The states at the Fermi level are averaged over about 0.1 eV.", "A label such as Np1 counts that element's sites, in the structure's order.", "The formation energy is relative to bcc Rb, hcp Y (ferromagnetic in r²SCAN, unlike the real metal; the moments lower that metal by about 40 meV per Y atom), α-Np and O₂ molecules.", "Our list of phases has no other structure of this formula, so none was compared.", "A partly filled 5f shell has several states in r²SCAN, and a calculation can end in one that is up to 0.1 eV per atom above the lowest, with another gap and another ranking of the magnetic orders. An order of the 5f electrons can distort a crystal far more here than it really does: in our tests it strained a cubic one by 3.5%.", "The moments on neptunium are the spins alone, without the orbital moment, which opposes the spin and is usually as large or larger. The real moments on neptunium, and their order, may be quite different, or they may vanish.", "Neptunium has no stable isotope, so this crystal is radioactive.", "r²SCAN can give a metal moments that are too large, or that the real one lacks, and can choose the wrong order."], "caution": "Some of these results are doubtful; see the notes after them.", "structure": {"cell": {"a": 13.31, "b": 7.931, "c": 7.675, "beta": 123.12}, "sites": [["Rb", "4i", 0.3478, 0, 0.5368], ["Y", "2a", 0, 0, 0], ["Np", "2c", 0, 0, 0.5], ["Np", "4e", 0.25, 0.25, 0], ["O", "4i", 0.0723, 0, 0.3407], ["O", "4i", 0.3116, 0, 0.0691], ["O", "8j", 0.1209, 0.1942, 0.6909], ["O", "8j", 0.1402, 0.1982, 0.0803]], "relaxed_in": "r²SCAN", "before_relaxation": {"source": "a calculated one from the Alexandria database", "space_group": "R-3m", "cell": {"a": 7.986, "c": 18.766}, "sites": [["Rb", "6c", 0, 0, 0.3752], ["Y", "3a", 0, 0, 0], ["Np", "9d", 0.5, 0, 0.5], ["O", "18h", 0.1272, 0.8728, 0.1836], ["O", "18h", 0.1382, 0.8618, 0.9348]]}}, "values": {"formation_energy_eV_per_atom": -2.924, "energy_above_hull_meV_per_atom": 55, "cohesive_energy_eV_per_atom": 5.86, "band_gap_eV": 0.0, "states_at_fermi_level_per_eV_per_atom": 0.59, "unenhanced_sommerfeld_coefficient_mJ_per_K2_per_mol_of_atoms": 1.39, "density_g_per_cm3": 5.69, "volume_Å3_per_atom": 18.85, "magnetic_order": "ferrimagnetic", "kind_of_order_is_decided_in_this_method": false, "net_moment_μB_per_formula_unit": 0.0, "formation_energy_with_spin_orbit_eV_per_atom": -2.978, "band_gap_with_spin_orbit_eV": 0.0, "states_at_fermi_level_with_spin_orbit_per_eV_per_atom": 0.55, "dimensions_of_bonding": 3, "is_polar": false, "nearest_neighbours_Å": {"Np–O": 1.92, "Y–O": 2.24, "Rb–O": 3.11}, "neighbours": {"Rb": "9 O at 3.11 to 3.84 Å [4 more O at 3.97 to 4.08 Å]", "Y": "6 O (2 at 2.24 and 4 at 2.25 Å) [YO₆ octahedron, angles 85 to 95°]", "Np1": "6 O (2 at 1.93 and 4 at 2.13 Å) [NpO₆ octahedron, uneven bonds]", "Np2": "6 O (2 at 1.92, 2 at 2.08 and 2 at 2.10 Å) [NpO₆ octahedron]", "O1": "1 Np at 1.93 Å, 1 Y at 2.24 Å and 1 Rb at 3.11 Å", "O2 and O3": "2 Np at 2.08 to 2.13 Å (141 to 142° apart) and 1 Rb at 3.15 to 3.35 Å", "O4": "1 Np at 1.92 Å, 1 Y at 2.25 Å and 2 Rb at 3.44 and 3.73 Å"}, "shortest_distances_of_other_pairs_Å": {"Y–Np": 3.84, "Np–Np": 3.97}, "lowest_mixture_of_other_formulas": [{"formula": "Rb2Np2O7", "space_group": "Imma", "share_of_atoms": 0.611, "formation_energy_eV_per_atom": -2.879, "structure_is_by_analogy": true}, {"formula": "Y2NpO6", "space_group": "P4_2/mnm", "share_of_atoms": 0.25, "formation_energy_eV_per_atom": -3.552, "structure_is_from": "Alexandria"}, {"formula": "NpO3", "space_group": "I4/mcm", "share_of_atoms": 0.111, "formation_energy_eV_per_atom": -2.971, "structure_is_by_analogy": true}, {"formula": "O2", "space_group": "C2/m", "share_of_atoms": 0.028, "formation_energy_eV_per_atom": -0.028, "structure_is_from": "the Materials Project"}], "energy_above_that_mixture_meV_per_atom": 55}, "notes_on_the_results": {"notes": ["The crystal's relaxation moved far from the starting structure.", "The crystal's relaxation began in space group R-3m with 18 atoms in the primitive cell, and didn't keep that symmetry.", "Through its 6 O, Y shares corners with 6 Np. Through its 6 O, each Np shares corners with 2 Y and 4 Np (Np–O–Np 141 to 142°). That count leaves out Rb.", "The magnetic order is undecided, since the lowest states are too close to rank with confidence.", "Any gap is under 0.05 eV. Its Fermi level lies about 0.2 eV above a gap of about 0.5 eV, with 2 electrons between them for every 18 atoms, and less than 0.1 eV below a gap of about 1.1 eV, with 1 hole between them for every 18 atoms. r²SCAN puts the filled 5f levels of neptunium too high and the empty ones too low, which can close a gap, and then makes its magnetic order unreliable. Such salts are usually insulators, so the real crystal may well have a gap."]}, "run_times": {"relaxation_and_ground_state": ["The learned potential PET-OMat, first guess at the structure, which DFT may not use (18 atoms): 14 s on 4 vCPUs (AMD EPYC).", "r²SCAN single point, 3 runs (18 atoms): from 36 s (108 k-points, light settings) to 81 s (98 k-points, spin-polarised, light settings) on 4 vCPUs (Intel Xeon), summing to 2.6 min.", "r²SCAN single point, 19 runs (spin-polarised): from 20 s (36 atoms, 49 k-points, light settings) to 14 min (36 atoms, 54 k-points, light settings) on 16 vCPUs, summing to 55 min.", "r²SCAN relaxation, 2 runs (18 atoms, 5×5×5 k-mesh, spin-polarised): 3.2 min (9 steps) and 12 min (19 steps) on 16 vCPUs (Intel Xeon).", "r²SCAN single point with band energies, 2 runs (18 atoms, 400 k-points, spin-polarised): 2.5 min (bands at 55 k-points) and 5.2 min (bands at 220 k-points) on 16 vCPUs (Intel Xeon).", "r²SCAN single point with density of states (18 atoms, 60 k-points, 480-point k-mesh for the density of states, spin-polarised): 70 s on 16 vCPUs (Intel Xeon).", "r²SCAN+SOC single point with density of states (18 atoms, 60 k-points, 480-point k-mesh for the density of states): 15 min on 16 vCPUs (Intel Xeon).", "Together these used 25 vCPU-hours."]}}